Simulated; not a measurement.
{"formula": "BaLaFeTiO6", "space_group": "F-43m", "property": "effective masses", "method": {"name": "r²SCAN+U without spin–orbit coupling or phonons, as the bare bands' conductivity masses, averaged over each edge's carriers at 300 K", "program": "The DFT code and BoltzTraP2 26.3.1", "known_error": "We have no test on magnets, whose masses depend strongly on the functional and the U."}, "notes": ["The distance to the next band is the least at one k-point, among the states within 0.1 eV of the edge.", "The masses are averaged over magnetic domains.", "The moments are held in their order, which a real crystal may have lost at 300 K. Another order, even of nearly the same energy, can halve or double a heavy mass.", "These masses can depend strongly on the U, and with the same U two codes differed by a quarter in one of our tests. Real carriers in such a crystal may hop as small polarons, which are left out.", "The remaining notes are on the crystal's structure and ground state.", "In our tests on oxides, the gap in r²SCAN with a U missed measured ones by 0.5 eV on average, and was about as often too wide as too narrow.", "r²SCAN+U can choose the wrong magnetic order, or give one to a crystal that really has none."], "values": {"electron_mass_mₑ": 2.5, "electron_density_of_states_mass_mₑ": 7.6, "effective_density_of_conduction_states_at_300_K_per_cm3": 5.2e+20, "distance_to_the_next_conduction_band_of_its_spin_eV": 0.0, "hole_mass_mₑ": 1.1, "hole_density_of_states_mass_mₑ": 2.4, "effective_density_of_valence_states_at_300_K_per_cm3": 9.5e+19, "distance_to_the_next_valence_band_of_its_spin_eV": 0.0}, "structure": {"cell": {"a": 7.931}, "sites": [["Ba", "4a", 0, 0, 0], ["La", "4b", 0.5, 0.5, 0.5], ["Fe", "4c", 0.25, 0.25, 0.25], ["Ti", "4d", 0.75, 0.75, 0.75], ["O", "24g", 0.5034, 0.25, 0.25]], "relaxed_in": "r²SCAN+U (U = 2.5 eV on Fe and 1.4 eV on Ti)", "starting_structure": "a calculated one from the Materials Project"}, "ground_state": {"method": "r²SCAN+U", "program": "dft", "energy_above_hull_meV_per_atom": 51, "magnetic_order": "antiferromagnetic"}, "notes_on_the_results": {"notes": ["Two bands of one spin meet at the valence top.", "The magnetic cell is twice as large as the crystal's primitive cell. That folds the bands, so the next band can be the same one, brought from another wavevector."]}, "run_times": {"this_property": ["r²SCAN+U single point with band energies, 6 runs (20 atoms, 256 k-points, spin-polarised): from 24 s (bands at 32 k-points) to 2.1 min (bands at 320 k-points) on 16 vCPUs (AMD EPYC), summing to 8.3 min.", "BoltzTraP2, band interpolation and Boltzmann transport (20 atoms, 22 bands, 519 irreducible k-points): 40 s on 4 vCPUs (AMD EPYC).", "Together these used 2.3 vCPU-hours."]}}